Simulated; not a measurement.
{"formula": "InAs", "space_group": "F-43m", "property": "a dopant's or impurity's charge states, levels and formation energy", "of": {"defect": "Te on As's site"}, "series": ["Guests on As's site in InAs (F-43m)", "Te on As's site in different crystals"], "results": {"r²SCAN+rVV10": {"method": {"name": "r²SCAN+rVV10 supercell at one k-point, searched from several starting structures in PBEsol, corrected for its size, and set against HSE06's band edges, with the energies of the states that are stable or nearly so from a larger supercell of 128 atoms at four k-points", "program": "VASP 6.6.1 for the supercells and the alignment of the band edges, and our DFT code for the host's permittivities, gap in HSE06 and competing phases, with our own scripts for the search, the relaxations and the size correction", "known_error": "As it's run here, 16 levels of single donors were 0.12 eV from measured ones on average, or 39% of their mean depth. It gave no value for 4 more, which may be the harder ones. For impurities of all sorts it missed our pass mark in Ge, since it lacked over a fifth of the levels and it often mistook the change from one guest to another: 29 levels were 24% of the gap off on average, and mostly too high. The tests of the method as it's run here weren't blind: the calculation, and our rules for which values count, were refined after results on those cases had been seen, though nothing was fitted to them. With earlier builds and no larger supercell, a blind test missed our pass mark on 20 donors, whose depths were 0.15 eV from measured ones on average (75% of the mean depth). Formation energies were checked only for 8 interstitial 3d metals in Si, and were 0.43 eV (16%) from measured ones on average, and mostly too low.", "formation_energies": "They are VASP's, all lowered by 0.03 eV, which is our DFT code's difference from it on single points at a charge of +1, each with its own elements. That is because VASP's PAW files here are lighter."}, "values": {"host_band_gap_in_HSE06_eV": 0.43, "stable_charges": [1, 0], "further_charges_may_be_stable": true, "transition_levels": [{"charges": "+1/0", "rests_on": "a hydrogen-like model with r²SCAN's band mass", "above_valence_band_eV": 0.42, "below_conduction_band_eV": 0.0, "kind": "shallow donor"}], "formation_energy_with_fermi_level_at_valence_band_top_eV": {"+1": -0.47, "0": -0.05}, "formation_energy_with_fermi_level_in_mid_gap_eV": -0.26, "growth_for_these_energies": {"favours_the_defect": "most", "chemical_potentials_from_elements_at_0_K_eV": {"Te": -0.88, "As": -0.72}, "in_equilibrium_with": ["solid InTe (structure by analogy)"]}}, "bader_charges": {"method": "Bader's partition of r²SCAN+rVV10's density in our DFT code, on VASP's structures and spins, in units of e. They are usually much smaller than formal charges.", "by_the_cell's_charge": {"+1": {"guest": -0.65, "atom_that_it_replaces": -0.84, "nearest_neighbours": [{"element": "In", "count": 4, "mean_charge": 0.84, "in_the_perfect_crystal": 0.84}]}}}, "second_code": {"method": "Our DFT code repeated the stable states in r²SCAN+rVV10 as single points on VASP's structures and spins, with its own PAW files and its own energies of the elements. It then searched each for a lower electronic state, with the spin free and the atoms held. The structures, the band edges, any change in a larger supercell and any hydrogen-like estimate are taken from the first calculation, so those aren't checked.", "formation_energy_from_the_elements_in_mid_gap": {"VASP_eV": -0.39, "dft_eV": -0.41, "difference_as_percent": -6.7}, "search_by_charge": {"+1": "It found no state more than 0.05 eV lower."}}}, "HSE06": {"method": {"name": "HSE06 supercell at one k-point, with the atoms relaxed from where r²SCAN+rVV10 left them after a search in PBEsol, and corrected for its size, with r²SCAN+rVV10's changes of energy in a larger supercell of 128 atoms at four k-points", "program": "Our DFT code, after the semilocal runs in VASP 6.6.1, with our own scripts for the search, the relaxations and the size correction", "known_error": "As it's run here, 19 levels of single donors were 0.10 eV from measured ones on average, or 32% of their mean depth. It gave no value for 1 more, which may be the harder ones. For impurities of all sorts it missed our pass mark in Ge, since it lacked over a fifth of the levels and it often mistook the change from one guest to another: 30 levels were 24% of the gap off on average, and mostly too high. The tests of the method as it's run here weren't blind: the calculation, and our rules for which values count, were refined after results on those cases had been seen, though nothing was fitted to them. With an earlier build of VASP, no larger supercell and the atoms held, a blind test missed our pass mark on 20 donors, whose depths were 0.13 eV from measured ones on average (59% of the mean depth)."}, "values": {"host_band_gap_eV": 0.43, "stable_charges": [1, 0], "further_charges_may_be_stable": true, "transition_levels": [{"charges": "+1/0", "rests_on": "a hydrogen-like model with r²SCAN's band mass", "above_valence_band_eV": 0.43, "below_conduction_band_eV": 0.0, "kind": "shallow donor"}]}}, "DD-RSH-CAM": {"method": {"name": "DD-RSH-CAM supercell at one k-point, with the atoms relaxed from where r²SCAN+rVV10 left them after a search in PBEsol, and corrected for its size, with r²SCAN+rVV10's changes of energy in a larger supercell of 128 atoms at four k-points", "program": "Our DFT code, after the semilocal runs in VASP 6.6.1, with our own scripts for the search, the relaxations and the size correction", "known_error": "As it's run here, 20 levels of single donors were 0.15 eV from measured ones on average, or 50% of their mean depth, and mostly too deep. For impurities of all sorts it missed our pass mark in Ge, since it lacked over a fifth of the levels and it often mistook the change from one guest to another: 30 levels were 23% of the gap off on average, and mostly too high. The tests of the method as it's run here weren't blind: the calculation, and our rules for which values count, were refined after results on those cases had been seen, though nothing was fitted to them. With an earlier build of VASP, no larger supercell and the atoms held, a blind test missed our pass mark on 17 donors, whose depths were 0.19 eV from measured ones on average (79% of the mean depth)."}, "values": {"host_band_gap_eV": 0.53, "stable_charges": [1, 0], "further_charges_may_be_stable": true, "transition_levels": [{"charges": "+1/0", "rests_on": "a hydrogen-like model with r²SCAN's band mass", "above_valence_band_eV": 0.53, "below_conduction_band_eV": 0.0, "kind": "shallow donor"}]}}}, "agreement": "The functionals r²SCAN+rVV10, HSE06 and DD-RSH-CAM agree that this defect can turn positive (a donor level), and that it is stable at a charge of +1 and 0. A level counts here however deep it is, and needn't dope the crystal. Further charges may be stable in each. The one level that can be compared is (+1/0): r²SCAN+rVV10, HSE06 and DD-RSH-CAM make it shallow by the same hydrogen-like model, and differ by 2% of the gap. These results aren't independent: the hybrids start from r²SCAN+rVV10's structures and spins, or from each other's, and try no other charge, and r²SCAN+rVV10 takes HSE06's band edges.", "formation_energy_from_the_elements_in_mid_gap": {"about": "The guest comes from its element at 0 K, and any atom that it replaces returns to its own, so no compound limits their chemical potentials. The Fermi level is in the middle of HSE06's gap, and each method has its own lowest charge there. The elements have r²SCAN's structures and magnetic orders in each method, but for weak moments and moves worth under 0.05 eV, and any change that r²SCAN found in a larger supercell is added in each. Unless it's noted otherwise, the r²SCAN and rev-vdW-DF2 values are VASP's, shifted by our DFT code's difference from it on single points in r²SCAN. The HSE06 value comes from the same code and supercells as its levels, with no dispersion forces. The rev-vdW-DF2 value comes from single points in VASP on r²SCAN's structures and spins, at each charge within 0.5 eV of the lowest in r²SCAN. HSE06's and rev-vdW-DF2's formation energies haven't been checked against measurements.", "r²SCAN+rVV10": {"program": "VASP, shifted towards our DFT code", "charge": 1, "energy_eV": -0.41}, "HSE06": {"program": "our DFT code", "charge": 1, "energy_eV": -0.46, "by_charge_with_fermi_level_at_valence_band_top_eV": {"+1": -0.68}}, "rev-vdW-DF2": {"program": "VASP, shifted towards our DFT code", "charge": 1, "energy_eV": -0.29}, "agreement": {"on_the_sign": "they agree", "spread_eV": 0.17, "spread_as_percent_of_the_mean_size": 44}}, "explaining_quantities": {"about": "These are for the first supercell, and the charges that came out stable, except those whose energy is only an estimate. Each functional relaxes from the last one's structure, and stops once it's predicted to gain under 8 meV more (16 in r²SCAN, after its first step), so distances may be a few hundredths of an Å off its own minimum, or still the last one's. One k-point can split bonds that should be equal, by as much as 6% for a soft centre in a narrow gap, and so a splitting of that size doesn't show a real distortion. A guest's move off its site may be false too. Orbitals are Kohn–Sham ones at the supercell's one k-point, which misses the band edges, and count from that functional's own valence-band top with no correction for the cell's charge, so they aren't transition levels. The nearest atoms needn't all be bonded.", "host_band_edges_on_r²SCAN+rVV10's_structure_with_the_mean_potentials_aligned": {"r²SCAN+rVV10": {"valence_band_top_eV": 0.0, "conduction_band_bottom_eV": 0.13}, "HSE06": {"valence_band_top_eV": -0.16, "conduction_band_bottom_eV": 0.26}}, "host_static_permittivity_in_HSE06_principal_values": [14.7, 14.7, 14.7], "r²SCAN+rVV10": {"moments_and_shares": "within VASP's atomic spheres", "nearest_atoms_of_the_replaced_atom_Å": {"In": [2.63, 2.63, 2.64, 2.64]}, "by_charge": {"+1": {"no_atom_moved_in_this_functional": true, "nearest_atoms_Å": {"In": [2.84, 2.85, 2.87, 2.87]}, "guest_off_its_site_Å": 0.01, "largest_move_of_a_host_atom_Å": 0.23, "the_cell's_moment_μB": 0, "highest_filled_orbital": {"eV": -0.15, "percent_on_the_guest": 2}, "lowest_empty_orbital": {"eV": 1.5, "percent_on_the_guest": 1}}}}, "HSE06": {"moments_and_shares": "Hirshfeld's and Voronoi's, in our DFT code", "nearest_atoms_of_the_replaced_atom_Å": {"In": [2.63, 2.63, 2.64, 2.64]}, "by_charge": {"+1": {"no_atom_moved_in_this_functional": true, "nearest_atoms_Å": {"In": [2.84, 2.85, 2.87, 2.87]}, "guest_off_its_site_Å": 0.01, "largest_move_of_a_host_atom_Å": 0.23, "the_cell's_moment_μB": 0, "highest_filled_orbital": {"eV": -0.21, "percent_on_the_guest": 2}, "lowest_empty_orbital": {"eV": 1.9, "percent_on_the_guest": 1}}}}, "DD-RSH-CAM": {"moments_and_shares": "Hirshfeld's and Voronoi's, in our DFT code", "nearest_atoms_of_the_replaced_atom_Å": {"In": [2.63, 2.63, 2.64, 2.64]}, "by_charge": {"+1": {"no_atom_moved_in_this_functional": true, "nearest_atoms_Å": {"In": [2.84, 2.85, 2.87, 2.87]}, "guest_off_its_site_Å": 0.01, "largest_move_of_a_host_atom_Å": 0.23, "the_cell's_moment_μB": 0, "highest_filled_orbital": {"eV": -0.2, "percent_on_the_guest": 2}, "lowest_empty_orbital": {"eV": 1.99, "percent_on_the_guest": 1}}}}}, "structure": {"host": {"relaxed_in": "r²SCAN+rVV10", "relaxed_by": "our DFT code", "cell": {"a": 6.082}, "sites": [["In", "4a", 0, 0, 0], ["As", "4c", 0.25, 0.25, 0.25]], "starting_structure": "a measured one from the Crystallography Open Database"}, "defect_in_r²SCAN+rVV10": {"supercell_vectors_Å": [[9.123, 0.0, -9.123], [0.0, 9.123, -9.123], [9.123, 9.123, 0.0]], "the_16_nearest_atoms_from_the_guest_by_charge_Å": {"+1": [["In", -1.65, -1.63, -1.65], ["In", 1.66, -1.62, 1.66], ["In", 1.65, 1.68, -1.64], ["In", -1.64, 1.68, 1.65], ["As", 3.06, -3.05, -0.02], ["As", -3.05, -0.01, 3.06], ["As", 3.05, -0.01, -3.06], ["As", -3.06, -3.06, 0.02], ["As", -0.02, -3.05, 3.06], ["As", 0.02, -3.06, -3.06], ["As", -3.06, 0.03, -3.06], ["As", -3.06, 3.07, -0.03], ["As", -0.03, 3.07, -3.07], ["As", 0.04, 3.07, 3.06], ["As", 3.07, 3.07, 0.04], ["As", 3.07, 0.04, 3.07]]}}}, "notes": {"on all the methods": ["Charges from +1 to −1 were calculated, in a supercell of 54 atoms whose images lie 12.9 Å apart. There, at one mean-value k-point, away from Γ, VASP relaxed 14 defect structures with PBEsol, and then, with r²SCAN+rVV10, the best at each charge that the defect held. A relaxation stops, often at its first step in the second functional, once it is predicted to gain under 4 meV more in the first or 8 meV in the second (16 after its first step), and that gain is counted. One that runs out of steps may have up to 50 meV left. The size correction (after Kumagai and Oba) uses a static permittivity of 14.7, from our DFT code's perturbation theory with HSE06. Of the structures in PBEsol, 4 began from random distortions, at a charge of +1. Where PBEsol left other forms near the best there, the lowest few were relaxed in r²SCAN+rVV10 too. That stage found no clearly lower state that is counted.", "At a charge of +1, it has 4 In at 2.86 Å, where As had 4 In at 2.63 Å.", "At a charge of −1 the extra electrons spread widely from each of the search's usual starting structures that settled in PBEsol, whose conduction band lies too low. So three distorted starting structures were relaxed again at a k-point where that band lies 0.63 eV higher. The lowest structure that kept those electrons localised was relaxed in r²SCAN+rVV10 at the usual k-point, but gave no such state there. A DX centre isn't ruled out.", "With so narrow a gap in r²SCAN the bands are far from parabolic, so the band mass is rough, and so is a shallow level's depth.", "Only the nearest neighbours are listed, so longer bonds may be left out.", "Every value leaves out spin–orbit coupling, which in r²SCAN+rVV10 narrows the host's gap by 0.11 eV (80%).", "The host was relaxed with its symmetry kept. On a coarser k-mesh that both codes took, VASP's gap with the supercell's PAW files differs from our DFT code's in HSE06 by −0.006 eV (−1.5%), and in DD-RSH-CAM by −0.042 eV (−7.8%). The conduction-band bottom is set by our DFT code's gap, so depths below it from VASP's cells would change by as much against VASP's own.", "DD-RSH-CAM's share of exact exchange comes from the electronic permittivity in HSE06, since r²SCAN nearly closes the gap, and wasn't made self-consistent. Fitted to the screening in the random-phase approximation on r²SCAN's bands, its inverse range is 1.17 Å⁻¹.", "Spin–orbit coupling closes the host's gap in r²SCAN, or nearly does, and may invert its bands, so that gap's change may understate how far the edges move.", "The search can still miss a lower structure. In 91 settled defects of a random sample, twelve further random starting structures at each charge that they held lowered the least energy at some Fermi level by over 0.1 eV in 11, in r²SCAN's first supercell. The median of those falls was 0.4 eV (17% of the gap), and the largest 1.9 eV. Counting unstable charges too, 27 of 424 states fell by over 0.1 eV. This record's values include no such further random structures.", "To scale any error here, 0.1 eV is 23% of this crystal's gap in HSE06. The tests and other runs of ours that the methods' notes cite mostly used earlier builds of the programs."], "on r²SCAN+rVV10": ["Aligned by the mean electrostatic potential, HSE06's valence-band top lies 0.16 eV below r²SCAN+rVV10's, and its conduction-band bottom 0.14 eV above r²SCAN+rVV10's, whose gap is 0.13 eV with the supercell's settings. Unless it is said below, a deep level stays put while those edges move, so its depth changes by that edge's shift.", "With r²SCAN+rVV10, VASP also relaxed the states that are stable or nearly so in a larger supercell, of 128 atoms whose images lie 17.2 Å apart, and corrected them likewise. That changed their energies by −0.02 eV at +1. In that cell they and the perfect crystal were last relaxed with four k-points in place of one, which by itself changed their energies by up to 0.01 eV. The results include those changes, while the structures are the first cell's. Any other charge takes the change of the nearest one that was repeated. Counting from the valence-band top, the first cell alone gave (+1/0) shallow, under 0.01 eV from the conduction-band bottom by a hydrogen-like model.", "The level (+1/0) is shallow: no deeper state of its electron was found by a search that began in PBEsol, and a hydrogen-like model with a calculated band mass of 0.046 free-electron masses binds it by under 0.01 eV.", "When neutral it costs about nothing, so it mixes freely with the host.", "The chemical potentials rest on energies at 0 K in r²SCAN+rVV10, by our DFT code, of the elements, the host and any competing phases, each relaxed within its symmetry and searched for lower magnetic states in small cells. Those phases were picked from lists of known and predicted crystals by earlier calculations and learned potentials' estimates, so one may have been missed. Unmeasured cells that seem to be only the host with a little of the guest weren't counted.", "The formation energy depends only on the difference between the two chemical potentials, and other pairs may give the same."], "on HSE06": ["Our DFT code then relaxed the perfect cell and two of the defect's structures in HSE06, on the same lattice but without dispersion forces. The perfect cell's atoms hardly moved. The valence-band top is the perfect cell's highest level, moved by HSE06's step from its k-point to the true top, and the gap of 0.4 eV is HSE06's by our DFT code.", "At each structure's end our DFT code searched for a lower electronic state, with the net spin free. The atoms were held in that search, so it can miss a state that is lower only once they have moved. For the states that count it found none more than 0.03 eV lower.", "With r²SCAN+rVV10, VASP also relaxed the states that are stable or nearly so in a larger supercell, of 128 atoms whose images lie 17.2 Å apart, and corrected them likewise. That changed their energies by −0.02 eV at +1. In that cell they and the perfect crystal were last relaxed with four k-points in place of one, which by itself changed their energies by up to 0.01 eV. HSE06 wasn't run in that cell, and its energies at those charges are given the same changes. Any other charge takes the change of the nearest one that was repeated.", "As the Fermi level rises through the gap, the defect's charge goes from +1 to 0. (+1/0) is shallow: no deeper state of its electron was found, and a hydrogen-like model with a calculated band mass of 0.046 free-electron masses binds it by under 0.01 eV. No negative state was found to be stable in the gap.", "Counting from the valence-band top, the study from r²SCAN+rVV10's energies, in the same gap, has (+1/0) shallow, under 0.01 eV from the conduction-band bottom by a hydrogen-like model.", "In HSE06 some of the charge is in a band at a charge of 0, so that state is left out.", "The defect's own relaxation in HSE06 gained 0.00 eV at +1.", "These further numbers aren't settled. A state at a charge of 0 isn't counted, since some of the charge is in a band. If it is counted, then by HSE06's own states, at +1 and 0, (+1/0) lies 1.30 eV inside the conduction band. The energy of so spread an electron depends on the cell. At its one k-point, the perfect crystal's lowest empty level lies 1.51 eV above the conduction-band bottom, and the electron gains up to 0.09 eV by exchange with itself.", "A shallow level's depth isn't the hybrid's own, since the model takes the mass and permittivity that the study in r²SCAN used."], "on DD-RSH-CAM": ["Our DFT code then relaxed the perfect cell and two of the defect's structures in DD-RSH-CAM, on the same lattice but without dispersion forces. The perfect cell's atoms hardly moved. The valence-band top is the perfect cell's highest level, moved by DD-RSH-CAM's step from its k-point to the true top, and the gap of 0.5 eV is DD-RSH-CAM's by our DFT code. DD-RSH-CAM's share of exact exchange falls from 100% at short range to 8% at long range, which is the inverse of the crystal's electronic permittivity, and is half way between at 0.4 Å.", "At each structure's end our DFT code searched for a lower electronic state, with the net spin free. The atoms were held in that search, so it can miss a state that is lower only once they have moved. For the states that count it found none more than 0.03 eV lower.", "With r²SCAN+rVV10, VASP also relaxed the states that are stable or nearly so in a larger supercell, of 128 atoms whose images lie 17.2 Å apart, and corrected them likewise. That changed their energies by −0.02 eV at +1. In that cell they and the perfect crystal were last relaxed with four k-points in place of one, which by itself changed their energies by up to 0.01 eV. DD-RSH-CAM wasn't run in that cell, and its energies at those charges are given the same changes. Any other charge takes the change of the nearest one that was repeated.", "As the Fermi level rises through the gap, the defect's charge goes from +1 to 0. (+1/0) is shallow: no deeper state of its electron was found, and a hydrogen-like model with a calculated band mass of 0.046 free-electron masses binds it by under 0.01 eV. No negative state was found to be stable in the gap.", "Counting from the valence-band top, the study from r²SCAN+rVV10's energies, in HSE06's gap of 0.4 eV, has (+1/0) shallow, under 0.01 eV from the conduction-band bottom by a hydrogen-like model.", "In DD-RSH-CAM some of the charge is in a band at a charge of 0, so that state is left out.", "The defect's own relaxation in DD-RSH-CAM gained 0.00 eV at +1.", "These further numbers aren't settled. A state at a charge of 0 isn't counted, since some of the charge is in a band. If it is counted, then by DD-RSH-CAM's own states, at +1 and 0, (+1/0) lies 1.23 eV inside the conduction band. The energy of so spread an electron depends on the cell. At its one k-point, the perfect crystal's lowest empty level lies 1.49 eV above the conduction-band bottom, and the electron gains up to 0.14 eV by exchange with itself.", "A shallow level's depth isn't the hybrid's own, since the model takes the mass and permittivity that the study in r²SCAN used."]}, "run_times": ["HSE06 single point, with a search for lower states, in our DFT code (54 atoms): 255 s on 8 vCPUs (AMD EPYC).", "HSE06 relaxation, with a search for lower states, in our DFT code (54 atoms): 146 s on 8 vCPUs (AMD EPYC).", "HSE06 band edges of the host in our DFT code (2 atoms): 5 s on 16 vCPUs (AMD EPYC).", "HSE06 relaxation, with a search for lower states, in our DFT code, 2 runs (54 atoms): 12 to 24 s each on one H200.", "DD-RSH-CAM single point, with a search for lower states, in our DFT code (54 atoms): 230 s on 8 vCPUs (AMD EPYC).", "DD-RSH-CAM relaxation, with a search for lower states, in our DFT code (54 atoms): 110 s on 8 vCPUs (AMD EPYC).", "DD-RSH-CAM band edges of the host in our DFT code (2 atoms): 8 s on 16 vCPUs (AMD EPYC).", "DD-RSH-CAM relaxation, with a search for lower states, in our DFT code, 2 runs (54 atoms): 17 to 22 s each on one H200.", "HSE06 single point of a reference in our DFT code, 2 runs (2 to 3 atoms): 22 to 28 s each on 8 vCPUs (AMD EPYC).", "r²SCAN+rVV10 single point, with a search for lower states, in our DFT code, 2 runs (54 atoms): 41 to 44 s each on 8 vCPUs (AMD EPYC).", "r²SCAN+rVV10 single point of a reference in our DFT code, 2 runs (2 to 3 atoms): 8 to 12 s each on 8 vCPUs (AMD EPYC, Intel Xeon)."]}